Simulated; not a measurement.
{"formula": "Ba3GeO5", "space_group": "I4/mcm", "property": "point defect", "of": {"defect": "Ge vacancy"}, "method": {"name": "r²SCAN supercell at one k-point, searched from several starting structures in PBEsol, corrected for its size, and set against HSE06's band edges", "program": "VASP 6.6.1, with our DFT code for the band edges and the permittivity, and pydefect 0.10.1 for the correction", "known_error": "This sort of defect wasn't checked systematically, but donors' levels deeper than 0.1 eV were 0.4 eV from measured ones on average, and anion vacancies' 0.6 eV; formation energies were 0.5 eV off for Schottky and Frenkel pairs, nearly all in halides, and a like calculation of neutral oxygen vacancies was 0.8 eV off."}, "notes": ["Charges from +2 to −4 were calculated, in a supercell of 72 atoms whose images lie 10.4 Å apart. There, at one mean-value k-point, away from Γ, VASP relaxed 50 defect structures with PBEsol, and then, with r²SCAN, the best at each charge that the defect held. A relaxation stops, often at its first step in the second functional, once it is predicted to gain under 4 meV more in the first or 8 meV in the second, and that gain is counted. One that runs out of steps may have up to 50 meV left. The size correction (after Kumagai and Oba) uses a static permittivity taken as 21 to over 200 by axis. In our DFT code's perturbation theory with r²SCAN a polar vibration is imaginary, at 37i cm⁻¹, so the crystal has no static permittivity of its own, and that vibration is taken as real and very soft.", "Only the nearest neighbours are listed, so longer bonds may be left out.", "The remaining notes are on the crystal's structure and ground state.", "The gap in r²SCAN is typically 20 to 30% too narrow, by our tests."], "caution": "Some of these results are doubtful; see the notes after them.", "values": {"stable_charges": null, "transition_levels": null, "formation_energy_with_fermi_level_at_valence_band_top_eV": null, "formation_energy_with_fermi_level_in_mid_gap_eV": null}, "structure": {"cell": {"a": 7.319, "c": 11.636}, "sites": [["Ba", "4a", 0, 0, 0.25], ["Ba", "8h", 0.1818, 0.6818, 0], ["Ge", "4b", 0, 0.5, 0.25], ["O", "4c", 0, 0, 0], ["O", "16l", 0.1348, 0.6348, 0.3424]], "relaxed_in": "r²SCAN", "starting_structure": "a calculated one from the Materials Project"}, "ground_state": {"method": "r²SCAN", "program": "our DFT code", "energy_above_hull_meV_per_atom": 0, "magnetic_order": "none"}, "notes_on_the_results": {"notes": ["By its imaginary polar vibration the perfect crystal would distort at 0 K, and these numbers are for the undistorted form.", "The band edges are HSE06's, by our DFT code, 4.6 eV apart. Aligned by the mean electrostatic potential, HSE06's valence-band top lies 0.74 eV below r²SCAN's, and its conduction-band bottom 0.29 eV above r²SCAN's, whose gap is 3.52 eV with the supercell's settings. Unless it is said below, a deep level stays put while those edges move, so its depth changes by that edge's shift.", "The defect's levels aren't settled, since at a charge of +2 and −1 a run didn't finish or didn't settle.", "The study goes on without counting those runs of the defect, so none of the numbers below is settled. That leaves no calculated state at a charge of +2, though one there may be stable. It may lie far lower, so any formation energy below may be far too high, and any charge beyond those that were calculated is a guess. Started from the distortion around one of the defect's states, the perfect supercell falls by 0.21 eV in PBEsol, and each state's energy may hold a gain of that kind. As the Fermi level rises through the gap, the defect's charge goes from +1 to 0, then −3, then −4. (+1/0) lies 0.97 eV above the valence-band top and 3.58 eV below the conduction-band bottom. (0/−3) lies 1.12 eV above the valence-band top and 3.43 eV below the conduction-band bottom. It takes more than one electron at once, but there the charge −1 lies 0.06 eV higher and −2 lies 0.04 eV higher, so near that a negative U isn't shown. (−3/−4) lies 1.19 eV above the valence-band top and 3.36 eV below the conduction-band bottom: its hole traps itself on a single O (one with 5 Ba neighbours). That comes from the closed shell's own orbital, counted from the band edge, which avoids the self-interaction that spreads such a carrier. This level moves with that edge, so HSE06's shift is no part of its depth.", "At a charge of −4, its 4 nearest O (at first 1.76 Å away) move about 0.3 Å outwards. At a charge of 0, one O atom nearby moves 1.6 Å, into the empty site, and then has 2 O at 1.44 to 1.48 Å. At a charge of +1, with one unpaired electron and 76% of the atoms' spin on two O, one O atom nearby moves 1.2 Å, and then has 1 O at 1.43 Å, while one other O atom moves 1.1 Å, and 4 atoms have between them formed 2 O–O bonds of 1.43 Å. At a charge of −3 the defect has the trapped hole. 74% of its orbital is on one O, with 10% on one Ba and 8% on another O nearby. The first O's 5 bonds to Ba, of 2.42 to 2.83 Å, lengthen by between 0.00 and 0.29 Å.", "Formation energy, not settled: −1.18 eV with the Fermi level in mid-gap (2.40 eV at the valence-band top and −10.28 eV at the conduction-band bottom), under the conditions of growth that favour the defect most, with a chemical potential, counted from the element at 0 K, of −5.87 eV for Ge, in equilibrium with O₂ gas at 1000 K and 1 bar and solid BaO from the Materials Project. Under the conditions that favour it least, it costs 5.79 eV more. Where the energy is below zero, the defect would form until it had moved the Fermi level.", "At a charge of −3 the defect can capture an electron from the conduction-band bottom, which frees 3.36 eV. Its luminescence isn't settled, since its levels aren't, so these numbers are only for information. The atoms then move, by 5.1 amu^½ Å in mass-weighted distance, and give 0.98 eV to phonons, so the emission peaks at 2.38 eV. Of that relaxation, 0.40 eV is the correction for the cell's size, mostly for the ions' polarisation beyond it. The motion and its forces are only those within the cell. By the forces that set off that motion, the phonons' mean energy is 37 meV, and so the Huang–Rhys factor is 27. That makes the band 0.45 eV wide at half its height in the cold, and 0.57 eV at 300 K. The two states' parabolas cross 1.4 eV up, which is the classical barrier to capture without light. Any error in HSE06's gap passes into these energies.", "At a charge of +2 and −1 at least one starting structure didn't settle, or rearranged the whole cell, and is left out. At a charge of −2 or above, the vacancy's holes can bond the anions around it in many ways. So further starting structures brought those anions together, or moved one towards the empty site. The most promising new structures, if any, were also relaxed in r²SCAN, and count where it finds them clearly lower. A still lower one isn't ruled out.", "Another form of this crystal is 2 meV per atom lower, so this one may be unstable to a distortion that this supercell can't hold."]}, "run_times": {"this_property": ["Our DFT code, r²SCAN single point (18 atoms, 32 k-points): 11 s on 4 vCPUs (AMD EPYC).", "Our DFT code, HSE06 single point with band energies (18 atoms, 16 k-points, bands at 1 k-point): 38 s on 16 vCPUs (AMD EPYC).", "Our DFT code, r²SCAN single point with band energies (18 atoms, 75 k-points, bands at 4 k-points): 13 s on 4 vCPUs (AMD EPYC).", "Our DFT code, r²SCAN DFPT Γ-point phonons, permittivity and Born charges with their ground state (18 atoms, 32 k-points, further k-points of its own for the field's response): 40 s on 16 vCPUs (AMD EPYC).", "pydefect, finite-size charge corrections, 47 runs: 2 to 6 s each on 4 vCPUs, summing to 2.9 min.", "Its runs, timed or not, include those on the perfect crystal, and any on an element, but not those behind its hull of competing phases."]}}